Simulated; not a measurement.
{"formula": "K2Co(OH)6", "space_group": "R-3", "property": "effective masses", "method": {"name": "r²SCAN+U without spin–orbit coupling or phonons, as the bare bands' conductivity masses, averaged over each edge's carriers at 300 K", "program": "The DFT code and BoltzTraP2 26.3.1"}, "notes": ["A carrier's mass is the harmonic mean over directions.", "The distance to the next band is the least at one k-point, among the states within 0.1 eV of the edge.", "The moments are held in their order, which a real crystal may have lost at 300 K. Another order, even of nearly the same energy, can halve or double a heavy mass.", "Values are capped at 50 mₑ. A heavier mass is only rough, and the interpolation's noise can make it far too light.", "These masses can depend strongly on the U, and with the same U two codes differed by a quarter in one of our tests. Real carriers in such a crystal may hop as small polarons, which are left out.", "The remaining notes are on the crystal's structure and ground state.", "In our tests on oxides, the gap in r²SCAN with a U missed measured ones by 0.5 eV on average, and was about as often too wide as too narrow.", "r²SCAN+U can choose the wrong magnetic order, or give one to a crystal that really has none."], "caution": "Some of these results are doubtful; see the notes after them.", "structure": {"cell": {"a": 6.35, "c": 12.235}, "sites": [["K", "6c", 0, 0, 0.2879], ["Co", "3a", 0, 0, 0], ["O", "18f", 0.0601, 0.4727, 0.7548], ["H", "18f", 0.0269, 0.586, 0.7944]], "relaxed_in": "r²SCAN+U (U = 2.3 eV on Co)", "starting_structure": "a calculated one from the Open Quantum Materials Database"}, "values": {"electron_mass_mₑ": "over 50", "electron_masses_by_direction_mₑ": {"in the ab plane": 39, "along c": "over 50"}, "electron_density_of_states_mass_mₑ": 17, "effective_density_of_conduction_states_at_300_K_per_cm3": 1.8e+21, "distance_to_the_next_conduction_band_of_its_spin_eV": 0.16, "hole_mass_mₑ": 48, "hole_masses_by_direction_mₑ": {"in the ab plane": "over 50", "along c": 38}, "hole_density_of_states_mass_mₑ": 32, "effective_density_of_valence_states_at_300_K_per_cm3": 4.6e+21, "distance_to_the_next_valence_band_of_its_spin_eV": 0.0}, "ground_state": {"method": "r²SCAN+U", "program": "dft", "energy_above_hull_meV_per_atom": 21, "magnetic_order": "antiferromagnetic", "kind_of_order_is_decided_in_this_method": false}, "notes_on_the_results": {"notes": ["Electrons: 39.1 mₑ in the ab plane and 440 along c, with a harmonic mean of 56. Their density-of-states mass, with all bands and valleys, is 17.3 mₑ. At the edge's own wavevector, the next band of its spin lies 0.46 eV higher. Among the states within 0.1 eV of the edge, that vertical distance falls to about 0.16 eV.", "Holes: 54 mₑ in the ab plane and 38.5 along c, with a harmonic mean of 47.7. Their density-of-states mass, with all bands and valleys, is 32.1 mₑ. At the edge's own wavevector, the next band of its spin lies 0.04 eV lower. Among the states within 0.1 eV of the edge, that vertical distance falls to zero.", "The magnetic cell is twice as large as the crystal's primitive cell. That folds the bands, so the next band can be the same one, brought from another wavevector.", "The remaining notes are on the crystal's structure and ground state.", "The magnetic order is undecided, since the lowest states are too close to rank with confidence.", "The gap depends on the order: in r²SCAN+U and on the same k-points, another state, with a net moment of 1.0 μB per formula unit, has a gap that is 0.12 eV narrower."], "on_the_method": {"known_error": "We have no test on magnets or on bands as narrow as its electrons' and holes', whose masses depend strongly on the functional and the U, and whose real carriers often hop as small polarons."}}, "run_times": {"this_property": ["r²SCAN+U single point with band energies, 5 runs (30 atoms, 200 k-points, spin-polarised): from 6 s (bands at 1 k-point) to 96 s (bands at 320 k-points) on 16 vCPUs, summing to 2.8 min.", "BoltzTraP2, band interpolation and Boltzmann transport (30 atoms, 18 bands, 66 irreducible k-points): 6 s on 4 vCPUs (AMD EPYC).", "Together these used 45 vCPU-minutes."]}}